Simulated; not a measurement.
{"formula": "Nb5Zn", "space_group": "Cmmm", "property": "optical response and colour of a metal", "method": {"name": "r²SCAN", "program": "dft", "known_error": "In our tests on 21 metals, its reflectance near 633 nm missed the measured one by 4 percentage points in the median, but by 19 to 28 in copper, TiN and AuAl₂, and in an earlier test by 38 in VN."}, "notes": ["The spectrum is that of independent particles, without local fields or spin–orbit coupling. The free electrons' damping isn't calculated, but taken as 0.1 eV. The transitions between bands are smeared by 0.1 eV, and their lifetimes, which would smooth peaks and dips, are left out.", "A reflectance is a flat surface's at normal incidence, and the colour is that of its mirror reflection in daylight. They and ε are means over polarisations. The film is free-standing and has that mean ε, and the sunlight is AM1.5G. The sphere is far smaller than the wavelength, and a value for a range is a mean over photon energy.", "The lowest plasmon is taken as the first energy at which ε₁ rises through zero with an ε₂ under 2, or under 5 if that zero is sharp. The strongest peak of energy loss can lie far higher. Over 8 eV ε₁ often grazes zero, so the plasmon can be many eV wide, and another zero could have counted. Its energy hasn't been tested against measurement."], "caution": "The crystal's structure or ground state is in some doubt; see the notes after the results.", "structure": {"cell": {"a": 4.497, "b": 13.507, "c": 3.428}, "sites": [["Nb", "2a", 0, 0, 0], ["Nb", "4i", 0, 0.3322, 0], ["Nb", "4j", 0, 0.1606, 0.5], ["Zn", "2c", 0.5, 0, 0.5]], "relaxed_in": "r²SCAN", "starting_structure": "a calculated one from the Alexandria database"}, "values": {"unscreened_plasma_energy_of_free_electrons_eV": 5.06, "least_unscreened_plasma_energy_over_polarisations_eV": 4.28, "polarisation_of_plasmon_and_onset": "along c", "lowest_plasmon_eV": 19.63, "interband_onset_eV": null, "reflectance_percent": {"450 nm": 54, "550 nm": 62, "633 nm": 66, "650 nm": 66}, "permittivity_at_633_nm": {"ε1": -9.5, "ε2": 29}, "interband_ε2": {"0.5 eV": 109, "0.75 eV": 68, "1 eV": 50, "1.25 eV": 37, "1.5 eV": 37, "2 eV": 27, "3 eV": 19, "5 eV": 13}, "plasmonic_quality_−ε1/ε2_at_633_nm": 0.33, "colour_CIELAB": {"L*": 83, "a*": 0, "b*": 6, "C*": 6}, "sunlight_absorbed_by_an_opaque_piece_percent": 34, "daylight_through_a_10_nm_film_percent": 17, "width_of_hyperbolic_range_eV": 0.0, "absorption_of_a_small_sphere_in_water_um2_per_um3": {"400 to 700 nm": 12, "700 to 1350 nm": 3.5}, "mean_interband_ε2_from_800_to_2500_nm": 55}, "ground_state": {"method": "r²SCAN", "program": "dft", "energy_above_hull_meV_per_atom": 52, "magnetic_order": "none"}, "notes_on_the_results": {"notes": ["The free electrons' plasma energy is 5.06 eV (4.3 along a, 4.6 along b and 6.1 along c). The plasmon is given for light polarised along c, where the crystal conducts best. With the transitions between bands, the lowest plasmon lies at 19.63 eV, where that polarisation's ε₁ rises through zero and ε₂, with the free electrons' part, is 0.55.", "For light polarised along c, the ε₂ of the transitions between bands is already over 1 at 0.3 eV, the lowest energy that is looked at, so no onset is given. A clear window, in which it stays under 1 just above the plasmon, is looked for only where the plasmon lies under 5 eV.", "At 633 nm, depending on the polarisation, it reflects 64% along a, 66% along b and 67% along c, a contrast of 3 points.", "The absorption of a small sphere of it in water has no strong, clear peak between 0.5 and 5 eV, but rises to 38 μm² per μm³ by 5 eV. The sphere's plasmon needs ε₁ near −3.5 and a small ε₂.", "From 2.72 eV to 3.08 eV, ε₁ is negative for one polarisation and positive for another. But to count as hyperbolic it has to be larger in size than ε₂ in both, and no such range is 0.05 eV wide. Within that stretch it comes nearest at 2.84 eV, where ε is −0.60 + 20i along a, 1.1 + 19i along b and −3.4 + 16i along c.", "The remaining notes are on the crystal's structure and ground state.", "Another structure of this formula, one from Alexandria in space group P4/mmm, lies 20 meV per atom below the crystal."]}, "run_times": {"this_property": ["r²SCAN single point with independent-particle optics (6 atoms, 560 k-points, 140-point k-mesh for the optics, 97 bands, k·p interpolation between the k-points): 55 s on 4 vCPUs (Intel Xeon)."]}}